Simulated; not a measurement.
{"film": "amorphous Ga–Zn oxide (Ga:Zn = 1:1)", "defect": "an oxygen vacancy", "method": "Plane-wave PAW DFT in VASP 6.6.1, with the potentials In_d, Ga_d_GW, Zn, O and H, at 450 eV, in a periodic amorphous cell of about 72 metal atoms, made self-consistent at the one k-point (¼, ¼, ¼). Each run begins with a rough one in PBEsol, which in a charged cell gives a BRMIX warning, as it starts from neutral atoms. Every run is a single point at a structure that r²SCAN relaxed in our DFT code, in a cell that a learned potential had quenched. A defect's structure is a minimum from a search about one site. It needn't be the lowest there, nor its charge the stable one. The cell has one defect for about 100 O, and a uniform background cancels any charge. Its O are matched to the perfect film's by the least movement, which also names any vacant site, and a distance from the defect is from the nearest of that site and its H. r²SCAN and LAK are meta-GGAs, and HSE06 is a screened hybrid. A hyperfine coupling, as ESR or ENDOR sees it, is between the cell's one unpaired electron and a nucleus, with the atoms at rest, scalar relativity and no spin–orbit coupling. It has an isotropic (Fermi contact) part and a dipolar one, and its principal values include both. The core's polarisation is included for O, and left out for the metals. The nuclear g-factors are 5.586 for ¹H, −0.758 for ¹⁷O, 1.231 for ¹¹⁵In, 1.344 for ⁶⁹Ga and 0.350 for ⁶⁷Zn, from PySCF's table. An atom's spin is that within its own sphere, so the atoms' spins add up to less than one, and H's small sphere holds only about 37% of a neutral H atom's. The spread is the share of the atoms over which the spin lies, by the participation ratio of their spins' sizes. The pattern's standard deviation is that in field of all the ESR lines together, resolved splittings included, from the couplings of all the cell's In, Ga and H, taken as those isotopes, over all directions, at a g of 2 and in a much greater field. It isn't one line's width, and where one nucleus gives most of it, ESR may see separate lines. In, Ga and Zn count as bonded to O within 2.65, 2.35 and 2.5 Å, and to H within 2.45, 2.2 and 2.25, and H to O within 1.3.", "film's_making": "The film is modelled by 8 cubic, periodic and stoichiometric cells of 162 atoms, with no surface and no hydrogen of their own. A learned potential cooled each from a melt, at 10 K/ps from 1,900 to 700 K, at no pressure. r²SCAN relaxed the cells to zero pressure, though a cube keeps a shear stress of about 1 GPa, and aged them: it put a vacancy (neutral, and +2) or a proton at each O, or a hydride beside each metal atom, relaxed, undid that and relaxed again, and kept any form that was over 0.04 eV lower with no O–O or metal–metal bond. A wider search can still find lower ones. A sputtered or ALD film isn't made so, and its structure may differ.", "known_errors": "Such a form is almost never the stable one, and many sites have none. Of about 2,100, 99% lay over the mean of the two neighbouring charges in HSE06, and a neutral H atom by 1.7 to 3.2 eV. In eight small radicals in r²SCAN, each element's largest principal values were on average within 3% of those of PySCF with all electrons. In another, whose spin lies in a p orbital of O, r²SCAN's isotropic part there was 50% too large, and HSE06's 4%. At a Zn with spin in its d shell, the core's term that is left out can exceed the isotropic coupling. In six defects' cells in r²SCAN, four k-points moved the largest isotropic coupling by at most 3%, though in three the gap closed, so a larger cell, which wasn't tried, might not hold the electron so. LAK's and HSE06's values are at r²SCAN's structure, and would differ at their own. No second code has repeated a film.", "lab_check": "Against the largest principal values at ten nuclei, of interstitial Zn in ZnSe, H in CaF₂, muonium in MgO and the radicals ZnH, GaO and InO, HSE06's median miss was 5%, with eight within 30%, which passes our bars of 15% and three quarters. r²SCAN's was 5%, and LAK's 6%. But the only Ga and In among them, in GaO and InO, were 46 and 68% too small in HSE06, 30 and 44% in r²SCAN, and 10 and 12% in LAK. We found no measured coupling of a vacancy, or in a film.", "series": "Hyperfine couplings: oxygen vacancies in amorphous Ga–Zn oxide (Ga:Zn = 1:1)", "cell": {"name": "cell 7, site 116, from a later search", "atoms_with_no_defect": "Ga36 Zn36 O90", "side_Å": 12.69, "film's_density_g/cm³": 5.17}, "charge": "+1", "metals_about_the_vacant_site_in_the_perfect_film": "Ga2Zn", "atoms_within_4_Å_of_the_defect_or_described_below,_by_their_numbers_in_this_cell,_xyz_in_Å": "the vacant site: 0.00 0.00 0.00; Ga 8: 0.94 -0.12 1.53; Zn 60: 0.24 -1.23 -1.51; Ga 9: -1.86 1.93 -0.41; O 122: -0.50 0.71 2.62; O 102: 1.00 0.11 -2.64; O 97: -0.62 2.71 0.70; O 125: -1.54 -2.04 -1.70; O 126: -3.03 0.59 0.14; O 138: -1.59 1.57 -2.18; O 156: 0.48 -1.63 2.63; O 90: 1.83 -2.32 -1.26; O 74: 2.11 1.13 2.28; O 76: 2.84 -1.24 1.33; Ga 12: -0.01 1.54 -3.15; Ga 21: -1.05 2.44 2.48; Ga 35: -1.85 -3.22 -0.25; Zn 46: -3.30 -0.68 1.60; O 154: -0.10 -3.73 0.11; Ga 18: -0.82 -0.71 3.74; Ga 24: 3.23 -2.35 -0.07; Ga 26: 1.73 2.50 3.43", "electrons": "one more than O²⁻, OH⁻, H⁻ and H₂ need", "spin's_spread": {"r²SCAN": 0.027, "LAK": 0.03, "HSE06": 0.024}, "atom_with_the_most_spin_in_its_sphere": {"r²SCAN": "Ga 8", "LAK": "Ga 8", "HSE06": "Ga 8"}, "nuclei,_which_are_any_H_and_the_atoms_with_the_most_spin_or_contact_density": [{"nucleus": "⁶⁹Ga of atom 8", "neighbours": "O at 1.87, 1.92, 1.99 and 2.21 Å; nearest metal Ga at 2.89 Å", "from_the_defect_Å": 1.8, "in_the_perfect_film": "O at 1.83, 1.86, 1.89, 1.99 and 2.22 Å; nearest metal Ga at 2.87 Å", "moved_from_there_Å": 0.11, "spin_in_s,_p_and_d": {"r²SCAN": "0.138 0.117 0.002", "LAK": "0.138 0.111 0.001", "HSE06": "0.143 0.119 0.005"}, "isotropic_coupling_MHz": {"r²SCAN": 2671, "LAK": 2709, "HSE06": 2739}, "principal_values_MHz": {"r²SCAN": [2598, 2600, 2816], "LAK": [2633, 2635, 2859], "HSE06": [2664, 2665, 2888]}}, {"nucleus": "¹⁷O of atom 156", "neighbours_(and_how_many_O_each_metal_has)": "Ga at 1.92 Å (4 O), Ga at 1.95 Å (4 O), Zn at 2.03 Å (4 O), Zn at 2.10 Å (4 O)", "from_the_defect_Å": 3.13, "in_the_perfect_film": "Ga at 1.89 Å (5 O), Ga at 1.97 Å (4 O), Zn at 2.05 Å (4 O), Zn at 2.11 Å (4 O)", "moved_from_there_Å": 0.09, "spin_in_s,_p_and_d": {"r²SCAN": "0.003 0.046 0.000", "LAK": "0.003 0.048 0.000", "HSE06": "0.004 0.044 0.000"}, "isotropic_coupling_MHz": {"r²SCAN": -28.4, "LAK": -30.5, "HSE06": -28.1}, "principal_values_MHz": {"r²SCAN": [-18.9, -19.1, -47.3], "LAK": [-21.1, -21.4, -49.2], "HSE06": [-18.7, -19.0, -46.5]}}, {"nucleus": "¹⁷O of atom 76", "neighbours_(and_how_many_O_each_metal_has)": "Ga at 1.83 Å (4 O), Zn at 2.00 Å (4 O), Zn at 2.04 Å (4 O), Ga at 2.21 Å (4 O)", "from_the_defect_Å": 3.37, "in_the_perfect_film": "Ga at 1.84 Å (4 O), Zn at 2.01 Å (4 O), Zn at 2.04 Å (4 O), Ga at 2.22 Å (5 O)", "moved_from_there_Å": 0.1, "spin_in_s,_p_and_d": {"r²SCAN": "0.005 0.039 0.000", "LAK": "0.005 0.042 0.000", "HSE06": "0.005 0.037 0.000"}, "isotropic_coupling_MHz": {"r²SCAN": -41.3, "LAK": -43.0, "HSE06": -39.9}, "principal_values_MHz": {"r²SCAN": [-33.3, -33.4, -57.2], "LAK": [-34.8, -35.1, -59.1], "HSE06": [-32.3, -32.4, -55.2]}}, {"nucleus": "⁶⁷Zn of atom 60", "neighbours": "O at 1.91, 1.94 and 1.97 Å; nearest metal Ga at 2.91 Å", "from_the_defect_Å": 1.96, "in_the_perfect_film": "O at 1.95, 1.97, 1.98 and 2.03 Å; nearest metal Ga at 2.96 Å", "moved_from_there_Å": 0.06, "spin_in_s,_p_and_d": {"r²SCAN": "0.013 0.019 0.010", "LAK": "0.010 0.018 0.012", "HSE06": "0.013 0.019 0.008"}, "isotropic_coupling_MHz": {"r²SCAN": 55.9, "LAK": 43.6, "HSE06": 54.5}, "principal_values_MHz": {"r²SCAN": [50.6, 51.9, 65.2], "LAK": [37.8, 39.3, 53.8], "HSE06": [49.4, 50.5, 63.7]}}, {"nucleus": "⁶⁹Ga of atom 26", "neighbours": "O at 1.83, 1.83, 1.85 and 1.87 Å; nearest metal Ga at 2.77 Å", "from_the_defect_Å": 4.59, "in_the_perfect_film": "O at 1.83, 1.84, 1.85 and 1.87 Å; nearest metal Ga at 2.79 Å", "moved_from_there_Å": 0.11, "spin_in_s,_p_and_d": {"r²SCAN": "0.001 0.001 0.000", "LAK": "0.001 0.001 0.001", "HSE06": "0.001 0.001 0.000"}, "isotropic_coupling_MHz": {"r²SCAN": 19.9, "LAK": 16.7, "HSE06": 18.0}, "principal_values_MHz": {"r²SCAN": [18.6, 19.1, 22.0], "LAK": [15.3, 15.8, 18.9], "HSE06": [16.8, 17.2, 20.1]}}, {"nucleus": "⁶⁹Ga of atom 18", "neighbours": "O at 1.82, 1.84, 1.84 and 1.95 Å; nearest metal Ga at 2.89 Å", "from_the_defect_Å": 3.9, "in_the_perfect_film": "O at 1.82, 1.84, 1.85 and 1.97 Å; nearest metal Ga at 2.87 Å", "moved_from_there_Å": 0.1, "spin_in_s,_p_and_d": {"r²SCAN": "0.001 -0.001 0.002", "LAK": "0.001 -0.001 0.001", "HSE06": "0.001 -0.001 0.001"}, "isotropic_coupling_MHz": {"r²SCAN": 19.8, "LAK": 14.9, "HSE06": 18.2}, "principal_values_MHz": {"r²SCAN": [19.1, 20.0, 20.3], "LAK": [14.2, 15.0, 15.5], "HSE06": [17.5, 18.3, 18.8]}}], "ESR_pattern's_standard_deviation_mT": {"whole": {"r²SCAN": 106.8, "LAK": 108.3, "HSE06": 109.5}, "without_the_nucleus_that_adds_most": {"r²SCAN": 1.4, "LAK": 1.2, "HSE06": 1.2}}, "run_times": ["r²SCAN single point with spin, and hyperfine couplings, in VASP (161 atoms): 1,008 s on 16 vCPUs (Intel Xeon).", "LAK single point with spin, and hyperfine couplings, in VASP (161 atoms): 1,419 s on 16 vCPUs (Intel Xeon).", "HSE06 single point with spin, and hyperfine couplings, in VASP (161 atoms): 3,792 s on 32 vCPUs (Intel Xeon)."]}